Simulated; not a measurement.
{"formula": "Mn3Ir", "space_group": "P6_3/mmc", "property": "phonon spectrum", "method": {"name": "harmonic phonons by finite displacements in r²SCAN", "program": "The DFT code for the forces and phonopy 4.13 for the interpolation, with our own scripts for the force constants and sums", "known_error": "In our tests on crystals that r²SCAN makes magnetic metals, the highest optical frequency at Γ, without any longitudinal shift, was typically 4% from the measured one and at worst 19% (12 crystals), but it gave a stable ferromagnet (hcp Co) a large imaginary mode in two programs."}, "notes": ["The force constants are from frozen waves at 8 distinct wavevectors, on a superlattice that is at least 10 Å across.", "Its magnetic state has less symmetry than its space group, as has any distortion that comes with it, which can split modes, and where it makes two kinds of one named point, the softer is listed.", "The electrons are smeared by 0.15 eV, which weakens any anomaly that comes from the Fermi surface.", "The sums over the modes are given whether or not the crystal survives to each temperature, and leave out anharmonicity, thermal expansion, the electrons' part and the spins' part.", "The forces are those of its calculated ferrimagnetic order at 0 K.", "The k-points can move a metal's low modes far: in our tests a denser mesh raised one by half in one metal, and made a large imaginary one real in another.", "An instability that the Fermi surface causes between the calculated wavevectors could be missed, as could a weak one to a uniform strain.", "The Debye temperature is that of a Debye spectrum with the same mean frequency, and can lie far from the usual one, which rests on the sound waves.", "The dispersion's lines are in the reciprocal axes of the conventional cell, and run from Γ up to the wave that doubles the primitive cell. A point with * is interpolated, which is least sure for the lowest branches, and can make a real mode imaginary. The moments make some equivalent directions unlike. Each line is only one of those, and its indices don't say which.", "The values leave out spin–orbit coupling.", "The remaining notes are on the crystal's structure and ground state.", "r²SCAN can give a metal moments that are too large, or that the real one lacks, and can choose the wrong order.", "r²SCAN's large moments on Mn made several metals' volumes over 5% too large in our tests."], "caution": "The crystal's structure or ground state is in some doubt; see the notes after the results.", "structure": {"cell": {"a": 5.433, "c": 4.42}, "sites": [["Mn", "6h", 0.8305, 0.661, 0.25], ["Ir", "2c", "1/3", "2/3", 0.25]], "relaxed_in": "r²SCAN", "starting_structure": "a calculated one from the Materials Project"}, "values": {"has_imaginary_modes": false, "highest_frequency_cm-1": 275, "optical_frequencies_at_gamma_cm-1": [80, 88, 89, 113, 145, 145, 157, 160, 161, 170, 173, 181, 213, 218, 219, 224, 230, 233, 255, 262, 271], "frequencies_at_zone_boundary_cm-1": {"M": [55, 69, 77, 78, 117, 117, 130, 152, 161, 164, 178, 182, 183, 197, 198, 209, 210, 213, 225, 229, 234, 237, 237, 248], "A": [66, 66, 82, 82, 117, 117, 135, 135, 144, 144, 157, 157, 165, 165, 178, 178, 198, 198, 247, 247, 248, 248, 273, 273], "L": [90, 90, 109, 109, 112, 112, 144, 144, 147, 147, 170, 170, 186, 186, 205, 205, 220, 220, 225, 225, 233, 233, 254, 254]}, "dispersion_cm-1": {"(ζ, 0, 0)": {"ζ = 0": [0, 0, 0, 80, 88, 89, 113, 145, 145, 157, 160, 161, 170, 173, 181, 213, 218, 219, 224, 230, 233, 255, 262, 271], "ζ = 1/8*": [15, 23, 36, 87, 87, 94, 116, 145, 149, 155, 157, 163, 172, 174, 183, 215, 215, 217, 224, 230, 234, 255, 261, 271], "ζ = 1/4*": [31, 44, 69, 84, 98, 100, 130, 148, 148, 156, 161, 170, 171, 178, 188, 206, 212, 218, 224, 231, 235, 253, 261, 270], "ζ = 3/8*": [47, 63, 77, 93, 94, 110, 142, 151, 153, 155, 169, 170, 180, 183, 190, 196, 204, 221, 223, 229, 232, 250, 264, 270], "ζ = 1/2": [57, 71, 72, 90, 103, 114, 140, 154, 155, 167, 173, 175, 176, 181, 191, 197, 201, 222, 223, 223, 232, 249, 268, 269]}, "(ζ, ζ, 0)": {"ζ = 0": [0, 0, 0, 80, 88, 89, 113, 145, 145, 157, 160, 161, 170, 173, 181, 213, 218, 219, 224, 230, 233, 255, 262, 271], "ζ = 1/6*": [39, 45, 81, 85, 94, 106, 136, 140, 154, 161, 165, 168, 176, 178, 191, 203, 213, 217, 227, 232, 234, 252, 255, 264], "ζ = 1/4*": [58, 72, 81, 98, 99, 113, 128, 154, 164, 166, 171, 177, 178, 182, 195, 199, 209, 218, 226, 228, 235, 248, 251, 256], "ζ = 1/3*": [71, 77, 86, 96, 101, 117, 121, 162, 168, 172, 174, 174, 178, 180, 204, 205, 215, 218, 221, 226, 236, 243, 246, 246], "ζ = 1/2": [55, 69, 77, 78, 117, 117, 130, 152, 161, 164, 178, 182, 183, 197, 198, 209, 210, 213, 225, 229, 234, 237, 237, 248]}, "(0, 0, ζ)": {"ζ = 0": [0, 0, 0, 80, 88, 89, 113, 145, 145, 157, 160, 161, 170, 173, 181, 213, 218, 219, 224, 230, 233, 255, 262, 271], "ζ = 1/8*": [18, 23, 48, 81, 91, 93, 116, 144, 144, 147, 152, 170, 171, 172, 180, 205, 213, 221, 223, 238, 238, 250, 266, 272], "ζ = 1/4*": [36, 45, 80, 88, 99, 99, 122, 137, 142, 145, 145, 169, 173, 174, 176, 193, 197, 222, 233, 244, 245, 245, 271, 272], "ζ = 3/8*": [52, 65, 76, 96, 109, 113, 132, 133, 139, 145, 151, 162, 169, 176, 179, 180, 185, 214, 241, 246, 247, 248, 273, 273], "ζ = 1/2": [66, 66, 82, 82, 117, 117, 135, 135, 144, 144, 157, 157, 165, 165, 178, 178, 198, 198, 247, 247, 248, 248, 273, 273]}}, "density_of_states": {"bin_width_cm-1": 20, "percent_of_modes": [0, 1, 2, 4, 10, 9, 4, 12, 13, 11, 10, 11, 11, 4]}, "mean_frequency_cm-1": 171, "mean_frequency_by_element_cm-1": {"Mn": 191, "Ir": 111}, "debye_temperature_of_the_mean_frequency_K": 328, "widest_gap_cm-1": 0, "zero_point_energy_meV_per_atom": 31.8, "vibrational_free_energy_meV_per_atom": {"50 K": 31, "100 K": 28, "200 K": 10, "298 K": -18, "600 K": -149, "1000 K": -381}, "vibrational_entropy_J_per_K_mol_atoms": {"50 K": 2.7, "100 K": 10.1, "200 K": 23.3, "298 K": 32.4, "600 K": 49.2, "1000 K": 61.8}, "isochoric_heat_capacity_J_per_K_mol_atoms": {"50 K": 6.2, "100 K": 15.4, "200 K": 21.8, "298 K": 23.4, "600 K": 24.6, "1000 K": 24.8}, "isochoric_specific_heat_at_298_K_J_per_g_K": 0.263, "mean_on_site_force_constant_N_per_m": {"Mn": 126, "Ir": 160}, "rms_displacement_along_one_axis_at_298_K_Å": {"Mn": 0.077, "Ir": 0.07}, "rms_displacement_along_one_axis_at_0_K_Å": {"Mn": 0.042, "Ir": 0.03}, "rms_displacement_by_axis_at_298_K_Å": {"Mn": {"c": 0.077, "perpendicular to c": 0.077}, "Ir": {"c": 0.069, "perpendicular to c": 0.071}}}, "ground_state": {"method": "r²SCAN", "program": "dft", "energy_above_hull_meV_per_atom": 28, "magnetic_order": "ferrimagnetic"}, "notes_on_the_results": {"notes": ["The zone's boundary is listed only where a wave doubles the cell. The softest mode there has 64% of its kinetic energy on Ir and 36% on Mn, and moves the atoms mostly perpendicular to c.", "The spectrum has no gap wider than 6 cm⁻¹.", "The remaining notes are on the crystal's structure and ground state.", "The crystal lies 28 meV per atom above another structure of this formula, one built by analogy with a form of Re₃Ir, in space group Pm-3m.", "A non-collinear magnetic order, of which none was calculated, is likely to be lower.", "In its magnetic order, a distortion strains the crystal by up to 1.0% and shifts atoms by up to 0.06 Å, which is averaged out in the structure that is given."]}, "run_times": {"this_property": ["r²SCAN single point, 48 runs (spin-polarised): from 16 s (8 atoms, 768 k-points) to 4.8 min (32 atoms, 192 k-points) on 16 vCPUs (AMD EPYC), summing to 1.8 h.", "phonopy, phonon spectrum and thermal properties from given force constants (8 atoms): 1 s on 4 vCPUs (Intel Xeon).", "phonopy, phonon density of states from given force constants (8 atoms): 1 s on 4 vCPUs (Intel Xeon).", "phonopy, phonon dispersion from given force constants (8 atoms): 2 s on 4 vCPUs (Intel Xeon).", "Together these used 29 vCPU-hours."]}}